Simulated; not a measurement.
{"formula": "Sc4CP", "space_group": "C2/c", "property": "electric field gradients and quadrupole couplings", "method": {"name": "r²SCAN", "program": "dft", "known_error": "In our tests on 74 crystals, none a known magnet or with a U, 83 quadrupole couplings lay typically 10% from the measured ones, but small ones can be far off, and in four salts with nearly degenerate d orbitals Fe's Mössbauer splittings were mostly 1.6 to 3 times too large."}, "notes": ["The gradients are for atoms at rest. Vzz is the tensor's principal value of largest size. A coupling is the size of eQVzz/h, for the isotope's tabulated quadrupole moment Q (Stone, IAEA, INDC(NDS)-0833, 2021). A site's number counts its element's sites in the structure's order.", "The gradients are those of the magnetic state, whose order, uneven filling of the orbitals or slight distortion can give a site a gradient or an asymmetry that the structure's symmetry forbids. Where it makes a site's atoms differ, the largest is given. An NQR line leaves out the hyperfine field of that order, which would split it."], "caution": "Some of these results are doubtful; see the notes after them.", "structure": {"cell": {"a": 7.173, "b": 13.393, "c": 5.941, "beta": 124.91}, "sites": [["Sc", "8f", 0.1934, 0.1911, 0.2163], ["Sc", "8f", 0.2259, 0.0537, 0.7187], ["C", "4e", 0, 0.0645, 0.25], ["P", "4e", 0, 0.5837, 0.25]], "relaxed_in": "r²SCAN", "starting_structure": "a calculated one from the Alexandria database"}, "values": {"sites": {"Sc1": {"Vzz_1e21_V_per_m2": 3.41, "asymmetry": 0.29, "Vzz_axis": "at 79° to its shortest bond (to C)", "isotope": "45Sc", "quadrupole_coupling_size_MHz": 18.1, "highest_NQR_line_MHz": 3.85}, "Sc2": {"Vzz_1e21_V_per_m2": -4.11, "asymmetry": 0.5, "Vzz_axis": "towards a neighbouring C", "isotope": "45Sc", "quadrupole_coupling_size_MHz": 21.8, "highest_NQR_line_MHz": 4.56}, "C": {"Vzz_1e21_V_per_m2": -0.25, "asymmetry": 0.85}, "P": {"Vzz_1e21_V_per_m2": -2.34, "asymmetry": 0.18}}}, "ground_state": {"method": "r²SCAN", "program": "dft", "energy_above_hull_meV_per_atom": 90, "magnetic_order": "ferromagnetic", "kind_of_order_is_decided_in_this_method": false}, "notes_on_the_results": {"notes": ["At C and P, a coarser mesh of k-points may change the gradient by up to a quarter, or by 0.04 × 10²¹ V/m² where it is small.", "Where the asymmetry is near 1, Vzz's sign and axis say little.", "The remaining notes are on the crystal's structure and ground state.", "The magnetic order is undecided, since the lowest states are too close to rank with confidence. DFT often gives a metal weak moments that the real one lacks, so this one's may not be real."]}, "run_times": {"this_property": ["r²SCAN single point with electric field gradients, 2 runs (12 atoms, spin-polarised): 65 s (384 k-points) and 1.9 min (825 k-points) on 16 vCPUs (Intel Xeon)."]}}